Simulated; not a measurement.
{"formula": "BaYAuTe3", "space_group": "C2/m", "property": "electric field gradients and quadrupole couplings", "method": {"name": "r²SCAN+rVV10", "program": "dft", "known_error": "These runs use's own PAW data, which differ from the ground state's."}, "notes": ["The gradients are for atoms at rest. Vzz is the tensor's principal value of largest size. A coupling is the size of eQVzz/h, for the isotope's tabulated quadrupole moment Q (Stone, IAEA, INDC(NDS)-0833, 2021). A site's number counts its element's sites in the structure's order.", "Spin–orbit coupling is left out, which can move the gradients at and beside Au and Te. In our tests it moved some heavy elements' by next to nothing, and Bi's in Bi₂Se₃ by over half.", "The remaining notes are on the crystal's structure and ground state.", "Without spin–orbit coupling, a narrow gap in r²SCAN+rVV10 of a compound of Sb, Te, Hg or Tl can be too wide as well as too narrow.", "With spin–orbit coupling a gap in r²SCAN+rVV10 is usually too narrow, so it needn't be nearer the real one than the gap without."], "caution": "The crystal's structure or ground state is in some doubt; see the notes after the results.", "structure": {"cell": {"a": 19.846, "b": 4.451, "c": 9.001, "beta": 100.66}, "sites": [["Ba", "4i", 0.1276, 0, 0.5781], ["Y", "4i", 0.1618, 0, 0.0899], ["Au", "4i", 0.4514, 0, 0.7906], ["Te", "2a", 0, 0, 0], ["Te", "2d", 0, 0.5, 0.5], ["Te", "4i", 0.3151, 0, 0.6694], ["Te", "4i", 0.3232, 0, 0.1331]], "relaxed_in": "r²SCAN+rVV10", "starting_structure": "a calculated one from the Open Quantum Materials Database"}, "values": {"sites": {"Ba": {"Vzz_1e21_V_per_m2": -4.93, "asymmetry": 0.73, "isotope": "137Ba", "quadrupole_coupling_size_MHz": 28.1, "highest_NQR_line_MHz": 15.3}, "Y": {"Vzz_1e21_V_per_m2": 2.47, "asymmetry": 0.32}, "Au": {"Vzz_1e21_V_per_m2": 8.87, "asymmetry": 0.6, "Vzz_axis": "along b", "isotope": "197Au", "quadrupole_coupling_size_MHz": 117, "highest_NQR_line_MHz": 62.0}, "Te1": {"Vzz_1e21_V_per_m2": -35.0, "asymmetry": 0.07}, "Te2": {"Vzz_1e21_V_per_m2": 44.4, "asymmetry": 0.01}, "Te3": {"Vzz_1e21_V_per_m2": 31.8, "asymmetry": 0.27}, "Te4": {"Vzz_1e21_V_per_m2": -3.55, "asymmetry": 0.06}}}, "ground_state": {"method": "r²SCAN+rVV10", "program": "dft", "energy_above_hull_meV_per_atom": 89, "magnetic_order": "none"}, "notes_on_the_results": {"notes": ["By Löwdin's projections in the DFT code, Au's d orbitals hold 9.79 electrons, and dxy + dx²−y² − (dxz + dyz)/2 − dz² is −0.01, with z along the axis of Vzz. These counts move charge from anions to cations, so they compare only between sites with like neighbours, and to about 0.03 electron. A positive imbalance makes Vzz more positive, but uneven p orbitals, which aren't counted, often outweigh it.", "The gradient at Au is less sure than the known error says. Those of linear gold(I) were 11 to 38% too small, and those of square-planar gold(III) up to 1.9 mm/s off, most of all where the measured one is near zero.", "The remaining notes are on the crystal's structure and ground state.", "The crystal lies 89 meV per atom above another structure of this formula, one from Alexandria in space group Cmcm."]}, "run_times": {"this_property": ["r²SCAN+rVV10 single point with electric field gradients (12 atoms, 108 k-points): 26 s on 4 vCPUs (Intel Xeon).", "r²SCAN+rVV10 single point (12 atoms, 108 k-points): 28 s on 16 vCPUs (Intel Xeon).", "Together these used 9.2 vCPU-minutes."]}}